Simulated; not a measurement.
{"property": "XPS core-level shifts at a defect", "host": "anatase TiO₂", "formula": "TiO2", "space_group": "I4_1/amd", "defect": "Sb on a site of Ti", "symbol": "Sb_Ti(+1)", "charge": 1, "series": ["Core-level shifts of the host's atoms around a guest on a site of Ti in anatase TiO₂"], "method": "Every value is calculated by DFT, and not measured, in the plane-wave PAW program VASP 6.6.1. The cell has 162 sites, on a lattice from r²SCAN in our DFT code, with one mean-value k-point, a cutoff of 410 eV and the PAW files O, Sb_d_GW and Ti_sv. The start is the lowest state of this charge in an earlier search of many sites, shapes and spins, in r²SCAN and HSE06. Its relaxation is in the meta-GGA r²SCAN, as a closed shell. That state's bonds, charges and core levels are used to choose at most three atoms, within 5.5 Å of the defect. On that structure, r²SCAN, the screened hybrid HSE06 and the GGA PBEsol give each one's binding energy as the difference of two total energies (ΔSCF), without and with a whole core hole. Its electron leaves the cell, the valence electrons relax, and the atoms and the other core electrons are held. The hole has no spin, and there is no spin–orbit coupling. Such an energy holds a constant of the PAW file, so only its shift is given, from a reference in the same supercell. Our own code aligns each cell with the perfect one by its far atoms' core levels, and takes out the potential of a charged defect's images, as Kumagai and Oba's point charges (Phys. Rev. B 89, 195205) in the crystal's calculated static permittivity. Bader charges are from critic2, with the smooth valence density summed in the whole density's basins, so they can differ from all-electron ones. The warm-ups start from neutral atoms' density, which in a charged cell draws a harmless warning from VASP's mixer (BRMIX).", "definitions": "A positive shift is to a higher binding energy. It's that between two peaks of one sample, with one Fermi level, in the limit of few defects. A defect that moves the Fermi level also moves all the peaks together, which isn't counted. A charged defect's own potential is counted, with no screening by free carriers or by a nearby defect of the other sign. The initial-state part is from the Kohn–Sham core level in the ground state, and the screening part is the rest, which is negative where the electrons screen the hole better than at the reference. The final state is the one that an SCF with a closed shell reached, and there are no satellites, widths or intensities. Few atoms lie beside a dilute defect, so a shift doesn't show that its peak could be seen. A small v is a vacancy.", "lab_check": "This method missed its lab check, whose mark was a mean miss of 25%. On 36 shifts of a host's atom with one or two known bonds changed, r²SCAN's mean miss was 0.63 eV, or 56% of the measured shifts' mean size (59% in HSE06 and 52% in PBEsol). Of the 34 that were measured at 0.3 eV or more, it gave 33 the right sign and 1 almost no shift, but it gave the smaller shift of Si–H in silicon the wrong sign. All are lines of O, C, Si, Ge or As, so no metal's line was checked, and none was measured at a lone defect in a bulk crystal. They are of the same bond at a surface, at an interface or in a film, where its strain, screening and charge differ. Our shift was too large in 13 of the 14 where our defect was charged (mostly O–H), and too small in 15 of the 22 where it was neutral. On 6 shifts between two forms of a guest, mostly in heavily doped or implanted samples, r²SCAN's mean miss was 2.55 eV (89%), with every sign right. Most of that miss is from two shifts in SiO₂ between forms of opposite charge, which it made about 2.5 times too large.", "known_error": "In our tests in r²SCAN, a cell about twice as large moved 35 shifts at 16 charged defects by a mean 0.02 eV (1.5% of their mean size) and at most 0.08, and 12 shifts at 6 neutral ones by a mean 0.04 eV (6%) and at most 0.15, at a deep defect in silicon. A cutoff of 600 eV with harder PAW files for the light elements moved 20 shifts by a mean 0.01 eV (0.7%). Like atoms' core levels in the perfect cells differ by up to 0.04 eV, and mostly by under 0.01, so a shift of under 0.1 eV means little. Searching 47 defects again, with three times the random moves, found a state that was over 0.1 eV lower at 5 of their 154 stable charges (3%), all in oxides.", "notes": ["Sb's own line isn't given, as this defect is the reference for Sb's other forms in this crystal."], "lines": [{"line": "O 1s", "atom": "O6", "which": "the O whose bonds the defect changes most, or one of several such, which is on or near a site of its own, 2.0 Å from the nearest part of the defect", "neighbours_in_r²SCAN": "1 Sb at 1.98 Å and 2 Ti at 2.01 Å", "Bader_charge_in_r²SCAN_e": -1.21, "against": "the line of O in the perfect crystal", "shift_eV": {"r²SCAN": 0.45, "HSE06": 0.46, "PBEsol": 0.43}, "agreement_between_methods": "The three methods agree on the sign. They span 0.03 eV, or 7% of their mean size.", "parts_in_r²SCAN_eV": {"initial_state": 0.26, "screening": 0.19}, "alignment_and_images_included_in_r²SCAN_eV": 0.09, "reference_sites_in_r²SCAN": [{"neighbours": "3 Ti at 1.93 to 1.99 Å", "Bader_charge_e": -1.16}]}, {"line": "Ti 2p", "atom": "Ti12", "which": "of the Ti at and around the defect, the one with the largest initial-state shift, which is on or near a site of its own, 3.8 Å from the nearest part of the defect", "neighbours_in_r²SCAN": "6 O at 1.91 to 2.01 Å", "Bader_charge_in_r²SCAN_e": 2.33, "against": "the line of Ti in the perfect crystal", "no_value": {"r²SCAN": "With the core hole, the electrons didn't pass our tests of convergence."}}], "structure_in_r²SCAN": {"shape": "One Sb lies on a 6-fold site of Ti, with 6 O at 1.96 to 1.98 Å.", "largest_force_eV_per_Å": 0.02, "triplet_above_the_closed_shell_at_this_structure_and_k_point_eV": 2.9, "nearest_and_most_shifted_atoms": {"columns": "atom, x, y and z (Å from the defect's middle), Bader charge (e), and initial-state shift (eV; O 1s and Ti 2p) from its own site in the perfect crystal, or for one of the defect's own atoms from its reference", "rows": ["Sb1 0.000 0.000 0.000 +3.09 –", "O2 1.914 0.001 0.414 -1.23 +0.24", "O3 -0.002 -1.915 -0.412 -1.23 +0.23", "O4 -0.002 1.915 -0.413 -1.23 +0.24", "O5 -1.916 0.001 0.414 -1.23 +0.25", "O6 -0.002 0.001 -1.982 -1.21 +0.26", "O7 -0.001 0.002 1.983 -1.22 +0.26", "Ti8 -0.004 -1.948 -2.455 +2.33 +0.06", "Ti9 1.948 0.002 2.457 +2.33 +0.06", "Ti10 -0.006 1.951 -2.455 +2.33 +0.07", "Ti11 -1.953 0.005 2.455 +2.33 +0.07", "Ti12 0.001 3.815 0.024 +2.33 +0.10", "Ti13 3.816 -0.002 -0.022 +2.33 +0.09", "Ti14 -3.816 -0.001 -0.024 +2.33 +0.10", "Ti15 0.003 -3.818 0.024 +2.33 +0.09", "O16 1.890 1.896 -2.812 -1.16 +0.08", "O17 -0.002 1.894 -4.393 -1.16 +0.14", "O18 -1.895 0.002 4.394 -1.16 +0.14"]}, "primitive_cell_Å": ["-3.7775 0.0000 0.0000", "0.0000 -3.7775 0.0000", "1.8888 1.8888 4.7904"], "supercell_matrix": [[2, -1, 2], [1, -2, -2], [4, 1, 1]], "nearest_image_Å": 12.8}, "run_times": ["r²SCAN relaxation in VASP, with core levels and a triplet's single point (162 atoms): 1,334 s on 16 vCPUs (AMD EPYC).", "r²SCAN relaxation of the perfect cell in VASP, with core levels and Bader charges (162 atoms): 393 s on 16 vCPUs (AMD EPYC).", "r²SCAN single point in VASP, and its Bader charges in critic2, 2 runs (162 atoms): 346 to 376 s each on 16 vCPUs (AMD EPYC).", "r²SCAN single points without a core hole and with each, in VASP, from a semilocal warm-up, 3 runs (162 atoms): 614 to 2,632 s each on 16 vCPUs (AMD EPYC, Intel Xeon).", "HSE06 single point without a core hole, in VASP, from a semilocal warm-up, 2 runs (162 atoms): 1,443 to 4,210 s each on 16 vCPUs (AMD EPYC, Intel Xeon).", "HSE06 single point with a core hole, in VASP, from a semilocal warm-up, 2 runs (162 atoms): 1,610 to 4,337 s each on 16 vCPUs (AMD EPYC, Intel Xeon).", "PBEsol single points without a core hole and with each, in VASP, from a semilocal warm-up, 2 runs (162 atoms): 368 to 1,238 s each on 16 vCPUs (AMD EPYC).", "PBEsol single point without a core hole, in VASP, from a semilocal warm-up (162 atoms): 159 s on 16 vCPUs (AMD EPYC)."]}